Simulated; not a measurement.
{"formula": "Hf2FeZn", "space_group": "P4/mmm", "property": "magnetic ground state among collinear orders", "method": {"name": "r²SCAN", "program": "dft", "known_error": "On metals of V to Ni other than oxides and halides in our tests, it told rightly whether a magnet has a net moment or is an antiferromagnet in 82 of 96, made strong magnets' net moments 14% too large on average, and gave moments to 13 of 22 that have no magnetic order. Its competing phases and elements may have used any of our builds. Put on one zero, their energies agreed within 0.13 meV per atom in nine of ten, but about one magnetic run in fifty ended in another state."}, "notes": ["The moments are spins alone, and a site's is that within a sphere whose radius is about 0.4 of its atom's shortest bond.", "The values with spin–orbit coupling rest on a further run, with no atom moved and the spins started along c. All the others leave it out.", "The polarisation is averaged over about 0.1 eV.", "Moments that are too large can reverse the polarisation's sign, as they do in iron.", "r²SCAN puts the magnetic metals Cr, Fe and Co too low in energy beside many of their compounds, so one that has been made can seem unstable, most of all where that element is among its competing phases.", "In our tests r²SCAN made most magnetic metals' net moments too large, a few by over half. A weak moment can be several times too large, and even a large one may not be real."], "caution": "Some of these results are doubtful; see the notes after them.", "structure": {"cell": {"a": 4.534, "c": 3.286}, "sites": [["Hf", "2e", 0, 0.5, 0.5], ["Fe", "1a", 0, 0, 0], ["Zn", "1c", 0.5, 0.5, 0]], "relaxed_in": "r²SCAN", "starting_structure": "a calculated one from the Alexandria database"}, "values": {"magnetic_order": "ferrimagnetic", "kind_of_order_is_decided_in_this_method": true, "net_moment_μB_per_formula_unit": 0.32, "magnetisation_T": 0.056, "site_moments_μB": {"Hf": -0.35, "Fe": 1.76, "Zn": -0.05}, "spin_polarisation_at_fermi_level_percent": 16, "with_spin_orbit": {"sizes_of_spin_moments_μB": {"Hf": 0.34, "Fe": 1.77}, "net_spin_moment_μB_per_formula_unit": 0.36}, "without_it_on_the_same_k_points": {"sizes_of_spin_moments_μB": {"Hf": 0.35, "Fe": 1.76}, "net_spin_moment_μB_per_formula_unit": 0.32}, "list_of_orders": [{"order": "parallel spins on Fe", "energy_meV_per_magnetic_atom": 0}, {"order": "spins opposed in none of the Fe–Fe pairs at 3.29 Å and 1/4 at 4.53 Å", "energy_meV_per_magnetic_atom": 31}, {"order": "spins opposed in none of the Fe–Fe pairs at 3.29 Å and all at 4.53 Å", "energy_meV_per_magnetic_atom": 55}, {"order": "spins opposed in none of the Fe–Fe pairs at 3.29 Å and half at 4.53 Å", "energy_meV_per_magnetic_atom": 70}, {"order": "spins opposed in all of the Fe–Fe pairs at 3.29 Å and none at 4.53 Å", "energy_meV_per_magnetic_atom": 142}]}, "ground_state": {"method": "r²SCAN", "program": "dft", "energy_above_hull_meV_per_atom": 69}, "notes_on_the_results": {"notes": ["By their coarse meshes of k-points, the list's energies can be several meV off.", "The sites' moments are largely cancelled by an opposed spin that is spread over the other atoms and between them.", "This is the lowest state found from 16 collinear starts. The list's distances and energies, per Fe, are from rougher runs with fewer k-points, on the structure relaxed from parallel spins. With the two compared states relaxed and with the full k-points, the best other state of short period whose large spins aren't parallel (spins opposed in none of the pairs at 3.29 Å and all at 4.53 Å) lies 54 meV per Fe higher. An order that turns over less often, as with two layers up and two down, or unevenly, as with one spin in four, lies closer to parallel spins, at +31 meV per Fe in the rougher runs, but isn't counted as the best other state. The list leaves out further states, from +96 up."]}}